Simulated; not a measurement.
{"material": "amorphous Si oxynitride with 27% N", "nominal_atomic_percent": {"N": 17.22, "O": 46.57, "Si": 36.2}, "how_its_cells_were_made": "The learned potential PET-MAD-S 1.6 cooled 6 melts of about 101 atoms (starting temperature 3800 to 4400 K) at 85 to 96 K/ps, with its pressure corrected to DFT's, to 45% of their starting temperature, and then to 300 K in a few ps. VASP, in r²SCAN+rVV10 without spin, then relaxed each glass's atoms and volume at 0 K. Springs kept the hot anions from pairing. So fast a quench leaves more disorder than a real glass has, and the composition may really crystallise or unmix.", "cells": 6, "density": {"method": "The volume that VASP's r²SCAN+rVV10 gave after the learned potential's quench.", "known_error": "It was 4% from the measured density (root mean square) in 45 oxide glasses and dense films.", "g_per_cm3": 2.53}, "thermal_conductivity": {"method": "Calculated by the harmonic theory of Allen and Feldman, in r²SCAN+rVV10 without spin, by our plane-wave PAW DFT code. That relaxed each cell's atoms again at its volume, to 0.003 eV/Å, and found its force constants by perturbation theory, at 500 eV and Γ. They were interpolated to 4×4×4 wavevectors, with the long-ranged forces of the Born charges. A mode's diffusivity sums its couplings to the others by the heat flux, and we gave that sum's delta function a Gaussian's standard deviation of 1.5 to 1.7 meV, which is four spacings of the lower half of the modes. The modes have Bose–Einstein statistics, and the structure is frozen at every temperature. Anharmonicity, the long free paths of sound waves, any electrons' heat and a film's interfaces are left out.", "known_error": "It usually reads low, and it failed its check on films. For about 55 bulk oxide glasses at room temperature, it gave a median 0.8 of the measured value, and 0.65 to 1.1 for eight in ten. About a quarter of those were measured as diffusivities, which we multiplied by our own heat capacities. For 19 oxide and nitride films the median was 0.8 too, but that range was 0.5 to 1.6, and it predicted the changes between one laboratory's films no better than assuming none. In–Zn and In–Ga–Zn oxides read 0.45 to 0.75, and no oxide of Hf or Zr could be checked. Other temperatures are nearly unchecked, and the cold values can be much lower still, as Si₃N₄'s was at 100 K.", "numerical_tests": "In tests on three to fourteen oxide cells each, other k-points, a higher cutoff or HSE06 moved the value at 300 K by under 2%. Twice the atoms moved Al₂O₃'s by 2%, and SiO₂'s by −1 ± 8%. VASP's force constants, with our own sum, agreed within 3% in two cells.", "at_300_k_w_per_m_k": 1.03, "its_standard_error_over_the_cells": 0.03, "by_cell_at_300_k_w_per_m_k": {"1": 1.03, "2": 0.91, "3": 1.11, "4": 1.03, "5": 1.03, "6": 1.09}, "thermal_diffusivity_at_300_k_mm2_per_s": 0.569, "by_temperature_w_per_m_k": {"100 K": 0.442, "150 K": 0.661, "200 K": 0.821, "250 K": 0.941, "300 K": 1.03, "400 K": 1.16, "500 K": 1.24, "600 K": 1.29}}, "minimum_thermal_conductivity": {"method": "Cahill and Pohl's formula, for comparison, with the speeds of sound from Voigt's averages of VASP's r²SCAN+rVV10 elastic constants. For those a learned potential proposed how the ions follow a strain.", "known_error": "For about 75 oxides and nitrides, the value at 300 K was a median 1.0 times the measured one, and 0.7 to 1.6 for eight in ten. Such cells' Young's moduli average about a fifth under the measured ones, so the speeds are probably a tenth low.", "longitudinal_and_transverse_speeds_km_per_s": [7.32, 4.26], "at_300_k_w_per_m_k": 1.3, "at_high_temperature_w_per_m_k": 1.6}, "thermodynamics": {"method": "Our harmonic sums over the same r²SCAN+rVV10 modes of our DFT code, at constant volume.", "known_error": "They weren't checked against measurements. They leave out anharmonicity, expansion, the glass transition and the configurational entropy.", "heat_capacity_j_per_g_k": {"100 K": 0.221, "150 K": 0.373, "200 K": 0.506, "250 K": 0.62, "300 K": 0.717, "400 K": 0.865, "500 K": 0.965, "600 K": 1.03}, "vibrational_entropy_at_300_k_j_per_k_and_mole_of_atoms": 12.3, "zero_point_energy_mev_per_atom": 107.0}, "vibrations": {"method": "Our sums over the same harmonic r²SCAN+rVV10 modes and Allen–Feldman diffusivities of our DFT code, with the cells pooled. A participation ratio is 1 where all atoms share a mode's energy equally.", "known_error": "They weren't checked against measurements. In four cells of various glasses, VASP's wavenumbers agreed within about 5 cm⁻¹ (root mean square). So small a cell describes the lowest band poorly, and overstates a localised mode's participation ratio.", "columns": ["per cent of the modes", "their mean diffusivity in mm²/s", "per cent of the conductivity at 300 K", "their mean participation ratio at Γ", "per cent of the infrared intensity at Γ, by the Born charges of every cell"], "by_wavenumber_per_cm": {"0 to 100": [3.2, 1.199, 11.5, 0.41, 0.0], "100 to 200": [10.3, 0.811, 24.3, 0.49, 0.2], "200 to 300": [12.2, 0.677, 22.3, 0.48, 0.9], "300 to 400": [13.2, 0.556, 17.9, 0.49, 4.2], "400 to 500": [11.9, 0.409, 10.3, 0.46, 8.2], "500 to 600": [6.1, 0.373, 4.0, 0.41, 3.6], "600 to 700": [5.9, 0.391, 3.3, 0.36, 3.1], "700 to 800": [7.9, 0.297, 2.7, 0.32, 7.3], "800 to 900": [7.6, 0.18, 1.3, 0.24, 14.0], "900 to 1000": [6.4, 0.171, 0.7, 0.17, 21.7], "1000 to 1100": [7.0, 0.235, 0.8, 0.2, 22.3], "1100 to 1200": [5.7, 0.276, 0.6, 0.18, 10.0], "1200 to 1300": [2.4, 0.203, 0.1, 0.09, 3.8], "1300 to 1400": [0.2, 0.223, 0.0, 0.03, 0.4], "1400 to 1500": [0.1, 0.043, 0.0, 0.02, 0.2]}}, "dielectric_response": {"method": "Perturbation theory in r²SCAN+rVV10 by our DFT code, on a shifted 2×2×2 mesh, with the ions' part from the harmonic modes at Γ. One soft mode can dominate that part in a cell, so these are medians over every cell.", "known_error": "These weren't themselves checked against measurements. In 356 oxide cells both constants were a median 2% above those of a method in VASP, whose static constant erred by about 25% against measured oxides. That one was 1.6 to 1.8 times too high for five of nine films with much La or Zr, and only 0.4 to 0.6 of the four highest measured constants, those of Nb₂O₅, SrTa₂O₆, LaLuO₃ and a bismuth borate.", "electronic_dielectric_constant": 2.62, "static_dielectric_constant": 5.04, "mean_born_charges_e": {"N": -2.05, "O": -1.74, "Si": 3.2}}, "run_times": ["r²SCAN+rVV10 relaxation, perturbation theory with a field and Allen–Feldman sums in our DFT code, 6 runs (97 to 105 atoms): 349 to 472 s each on 16 vCPUs (AMD EPYC)."]}